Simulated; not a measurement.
{"formula": "Cs2CaMnBr6", "space_group": "P-3m1", "property": "altermagnetism and spin splitting", "method": {"name": "r²SCAN+U+rVV10 (U = 1.7 eV on Mn)", "program": "dft", "known_error": "Its classing of a given order agreed with a second analysis for all 137 antiferromagnets in our tests, so it is as sure as the calculated order and structure."}, "notes": ["These values belong to the calculated collinear order, which may well not be the real one, and another order would have others.", "The remaining notes are on the crystal's structure and ground state.", "In our tests on five chlorides and bromides, the gap in r²SCAN with a U was up to 1.5 eV too narrow.", "r²SCAN+U+rVV10 can choose the wrong magnetic order, or give one to a crystal that really has none."], "structure": {"cell": {"a": 7.641, "c": 6.744}, "sites": [["Cs", "2d", "1/3", "2/3", 0.262], ["Ca", "1a", 0, 0, 0], ["Mn", "1b", 0, 0, 0.5], ["Br", "6i", 0.1665, 0.8335, 0.7337]], "relaxed_in": "r²SCAN+U+rVV10 (U = 1.7 eV on Mn)", "starting_structure": "a calculated one from the Alexandria database"}, "values": {"is_altermagnet": false, "largest_spin_moment_within_a_sphere_μB": 4.56}, "ground_state": {"method": "r²SCAN+U+rVV10", "program": "dft", "energy_above_hull_meV_per_atom": 16, "magnetic_order": "antiferromagnetic"}, "notes_on_the_results": {"notes": ["In the calculated order, spins are opposed in all of the Mn–Mn pairs at 6.74 Å and in 2/3 at 7.64 Å. The real crystal's pattern can be another.", "It isn't an altermagnet, since a translation takes one spin's atoms to the other's, which makes the two spins' bands the same at every k-point. None of the orders that were searched is one."]}}